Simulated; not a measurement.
{"formula": "La3Zn4Ge2", "space_group": "C2/m", "property": "optical response and colour of a metal", "method": {"name": "r²SCAN", "program": "dft", "known_error": "In our tests on 21 metals, its reflectance near 633 nm missed the measured one by 4 percentage points in the median, but by 19 to 28 in copper, TiN and AuAl₂, and in an earlier test by 38 in VN."}, "notes": ["The spectrum is that of independent particles, without local fields or spin–orbit coupling. The free electrons' damping isn't calculated, but taken as 0.1 eV. The transitions between bands are smeared by 0.1 eV, and their lifetimes, which would smooth peaks and dips, are left out.", "A reflectance is a flat surface's at normal incidence, and the colour is that of its mirror reflection in daylight. They and ε are means over polarisations. The film is free-standing and has that mean ε, and the sunlight is AM1.5G. The sphere is far smaller than the wavelength, and a value for a range is a mean over photon energy.", "r²SCAN misplaces the f levels of La, so the transitions from or to them are unreliable.", "The lowest plasmon is taken as the first energy at which ε₁ rises through zero with an ε₂ under 2, or under 5 if that zero is sharp. The strongest peak of energy loss can lie far higher. Over 8 eV ε₁ often grazes zero, so the plasmon can be many eV wide, and another zero could have counted. Its energy hasn't been tested against measurement."], "values": {"unscreened_plasma_energy_of_free_electrons_eV": 2.22, "least_unscreened_plasma_energy_over_polarisations_eV": 1.65, "polarisation_of_plasmon_and_onset": "in the direction in which the crystal conducts best", "lowest_plasmon_eV": 12.67, "interband_onset_eV": null, "reflectance_percent": {"450 nm": 44, "550 nm": 50, "633 nm": 50, "650 nm": 51}, "permittivity_at_633_nm": {"ε1": 3.4, "ε2": 19}, "interband_ε2": {"0.5 eV": 31, "0.75 eV": 36, "1 eV": 28, "1.25 eV": 23, "1.5 eV": 21, "2 eV": 19, "3 eV": 12, "5 eV": 8.7}, "colour_CIELAB": {"L*": 76, "a*": -1, "b*": 6, "C*": 6}, "sunlight_absorbed_by_an_opaque_piece_percent": 49, "daylight_through_a_10_nm_film_percent": 26, "width_of_hyperbolic_range_eV": 0.0, "absorption_of_a_small_sphere_in_water_um2_per_um3": {"400 to 700 nm": 16, "700 to 1350 nm": 5.3}, "mean_interband_ε2_from_800_to_2500_nm": 28}, "structure": {"cell": {"a": 11.418, "b": 4.328, "c": 8.717, "beta": 103.81}, "sites": [["La", "2a", 0, 0, 0], ["La", "4i", 0.3289, 0, 0.3452], ["Zn", "4i", 0.0296, 0, 0.367], ["Zn", "4i", 0.2572, 0, 0.9277], ["Ge", "4i", 0.3871, 0, 0.724]], "relaxed_in": "r²SCAN", "starting_structure": "a calculated one from the Alexandria database"}, "ground_state": {"method": "r²SCAN", "program": "dft", "energy_above_hull_meV_per_atom": 15, "magnetic_order": "none"}, "notes_on_the_results": {"notes": ["The free electrons' plasma energy is 2.22 eV (2.7 along b, 2.2 at 12° from a and 1.7 at 26° from c). The plasmon is given for light polarised in the direction in which the crystal conducts best. That polarisation's ε₁ first rises through zero at 0.45 eV, but with an ε₂ of 48 that is too damped to count as a plasmon. The lowest zero that is sharp, or has little loss, is the plasmon at 12.67 eV.", "For light polarised in the direction in which the crystal conducts best, the ε₂ of the transitions between bands is already over 1 at 0.3 eV, the lowest energy that is looked at, so no onset is given. A clear window, in which it stays under 1 just above the plasmon, is looked for only where the plasmon lies under 5 eV.", "At 633 nm, depending on the polarisation, the reflectance runs from 49 to 52%, a contrast of 4 points by the unrounded values.", "The absorption of a small sphere of it in water has no strong, clear peak between 0.5 and 5 eV, but rises to 59 μm² per μm³ by 5 eV. The sphere's plasmon needs ε₁ near −3.5 and a small ε₂.", "From 3.18 eV to 4.50 eV, ε₁ is negative for one polarisation and positive for another, and that is the widest of several such stretches. But to count as hyperbolic it has to be larger in size than ε₂ in both, and no such range is 0.05 eV wide. Within that stretch it comes nearest at 3.48 eV, where ε is −1.6 + 11i along b and 2.0 + 10i at 45° from a."]}, "run_times": {"this_property": ["r²SCAN single point with independent-particle optics (9 atoms, 300 k-points, 150 bands, k·p interpolation between the k-points): 2.5 min on 4 vCPUs (AMD EPYC)."]}}